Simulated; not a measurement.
{"formula": "PbHfO3", "space_group": "Pbam", "property": "the elastic constants, and the bulk, shear and Young's moduli, in a hybrid", "method": {"name": "small strains in a hybrid, starting from the crystal as relaxed in HSEsol", "program": "dft", "run_in": "HSEsol", "as_run": ["The DFT code strained the relaxed crystal in HSEsol. Its stresses are corrected for a coarse k-mesh by runs of r²SCAN."], "in_general": "The crystal is strained slightly along each independent direction, in the hybrid that relaxed it and its own magnetic order. Each cell's atoms are relaxed on a coarse k-mesh, and r²SCAN's change of stress on a fine one corrects for that, except in a magnetic or correlated insulator, or where a strain nearly closes r²SCAN's gap. The moduli are Hill's means at 0 K. The DFT code relaxes the crystal and each strained cell's atoms, and gives the stresses. Our own scripts combine them and fit the constants."}, "notes": ["The DFT code strained the relaxed crystal in HSEsol. Its stresses are corrected for a coarse k-mesh by runs of r²SCAN."], "structure": {"cell": {"a": 5.821, "b": 11.652, "c": 8.121}, "sites": [["Pb", "4g", 0.2061, 0.1297, 0], ["Pb", "4h", 0.1983, 0.1245, 0.5], ["Hf", "8i", 0.2418, 0.3761, 0.2503], ["O", "4e", 0, 0, 0.2941], ["O", "4f", 0, 0.5, 0.2682], ["O", "4g", 0.2007, 0.9023, 0], ["O", "4h", 0.2248, 0.8457, 0.5], ["O", "8i", 0.031, 0.2382, 0.2217]], "relaxed_in": "HSEsol", "starting_structure": "a measured one from the Crystallography Open Database"}, "values": {"bulk_modulus_in_GPa": 142, "shear_modulus_in_GPa": 82, "Young's_modulus_in_GPa": 205}, "notes_on_the_results": {"notes": ["Elastic constants in GPa (atoms relaxed under strains of about 1%, x along a and y in the plane of a and b): C₁₁ = 208, C₁₂ = 96.1, C₁₃ = 66.1, C₂₂ = 294, C₂₃ = 101, C₃₃ = 272, C₄₄ = 79.9, C₅₅ = 70.7, C₆₆ = 90.7.", "A polycrystal, by Hill's mean: bulk modulus 142 GPa, shear modulus 81.5 GPa, Young's modulus 205 GPa, Poisson's ratio 0.26.", "Held at the hybrid's lattice and not its own, and with its atoms relaxed, r²SCAN gives a bulk modulus of 155 GPa and a shear modulus of 82.8 GPa."]}, "run_times": {"this_calculation": ["r²SCAN relaxation in a fixed cell for the elastic constants, 7 runs (40 atoms, 36 k-points): from 38 s (5 steps) to 1.9 min (6 steps) on 16 vCPUs (AMD EPYC), summing to 9.1 min.", "HSEsol relaxation in a fixed cell for the elastic constants, 6 runs (40 atoms, 4 k-points): from 6.5 min (6 steps) to 13 min (9 steps) on 16 vCPUs (AMD EPYC), summing to 53 min.", "r²SCAN single point for the elastic constants, 6 runs (40 atoms, 4 k-points): 10 to 11 s each on 4 vCPUs (AMD EPYC), summing to 64 s.", "r²SCAN single point for the elastic constants, 6 runs (40 atoms, 36 k-points): 10 to 34 s each on 16 vCPUs, summing to 91 s.", "Together these used 17 vCPU-hours."]}}